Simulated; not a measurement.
{"material": "ZnSe₀.₃₁₂₅Te₀.₆₈₇₅/In₀.₉₃₇₅Ga₀.₀₆₂₅P on InP(110)", "family": "junctions between semiconductors of different families", "design": {"substrate": "InP", "face": "110", "first": "ZnSe0.3125Te0.6875", "second": "In0.9375Ga0.0625P"}, "junction": "ZnSe₀.₃₁₂₅Te₀.₆₈₇₅/In₀.₉₃₇₅Ga₀.₀₆₂₅P on InP(110)", "substrate": "InP", "face": "110", "method": "VASP. Each layer is strained to the substrate's lattice and relaxed in r²SCAN+rVV10. Its band edges are HSE06's, plus the shift that spin–orbit coupling gives the valence edge in r²SCAN. A superlattice of the two, relaxed in r²SCAN, lines them up. An alloy's conduction edge is the centre of its lowest unfolded valley. Its valence edge comes from the centre of its cell's three top levels, split again by the standard three-band formula, with its parents' calculated splitting under this strain and the cell's own strength of spin–orbit coupling.", "check_against_measurements": {"summary": "Against 14 measured junctions between families, the barrier for holes missed by 0.38 eV on average and by up to 0.75. Ten have germanium or its tin alloy as one side, six of them from one laboratory, and all ten steps came out too large in size. Only two join a III–V to a II–VI, and both came out about 0.2 eV too small. The other two, with silicon and copper chloride, came out 0.6 eV too small, and silicon-rich layers were left out of these rules after that was seen. Ten were measured on (001), where the offset depends on the interface's make-up, and all were calculated on (110). Barriers for electrons missed by 0.34 on average, their changes were no better than predicting none, and the gaps weren't scored.", "properties": {"barrier for holes": {"bar": "missed, with values 0.38 eV off on average against a bar of 0.34, though its error in a change is 0.17 where predicting no change has 0.49", "least_change_taken_as_resolved": "0.65 eV"}}, "failed": {"barrier for electrons": "an error in a change of 0.34 eV, against a bar of 0.17 and 0.33 for predicting no change"}}, "limits": "The atoms are at rest and the interfaces abrupt. Each layer is taken as coherent and uniform, whether or not it could be grown so. This method's gaps are mostly too small, by up to about 0.3 eV in cubic III–V compounds, 0.5 in cubic II–VI ones and 0.9 in ZnO, so it can close a narrow gap that is really open. Real interfaces between families mix and dope each other, which is left out. Against the centre of the top levels in cells of 256 atoms, in r²SCAN without spin–orbit coupling, an alloy's valence edge was mostly within 0.04 eV, but up to 0.12 too low in alloys of very unlike anions, whose highest, partly localised level lay up to 0.18 above it. The small cell also mixes the valleys, so the conduction edge can lie 0.3 eV above the cell's lowest level, and is then uncertain by about 0.1.", "definition": "A barrier is the step in energy that a carrier meets in passing from the first layer into the second, as the mean of the superlattice's two interfaces. For electrons it is the second layer's conduction edge less the first's, and for holes the first layer's valence edge less the second's.", "barriers_eV": {"HSE06": {"electrons": -0.765, "holes": 0.042}, "HSE06 with spin–orbit coupling": {"electrons": -0.765, "holes": 0.248}}, "alignment_as_calculated": "of type II, with electrons in the second layer and holes in the first, whose edges lie 1.10 eV apart, though its smaller barrier is near enough to zero for the method's error to change the type", "first_layer": {"material": "ZnSe0.3125Te0.6875", "cell": "one special quasirandom structure of 32 atoms", "unstrained_a_by_Vegards_law_A": 5.949, "mean_strain_in_plane_percent": -1.08, "strain_along_growth_axis_percent": 0.91, "mean_tensile_stress_in_plane_GPa": -1.2, "mean_bond_lengths_A": {"Zn–Se": 2.474, "Zn–Te": 2.61}, "band_gap_eV": {"HSE06": 2.089, "HSE06 with spin–orbit coupling": 1.868}, "HSE06_valleys_above_conduction_edge_eV": {"Γ": [0.0], "L": [0.76, 0.76, 0.59, 0.6], "X": [1.0, 1.0, 0.86], "Δ": [1.0, 1.0, 0.9]}, "splitting_of_top_two_valence_bands_from_its_parents_under_this_strain_eV": 0.076, "small_cells_own_highest_level_above_the_valence_edge_eV": 0.01, "structure_before_relaxing": {"cell_A": [[8.323, 0.0, 0.0], [0.0, 11.77, 0.0], [0.0, 0.0, 8.468]], "symbols": ["Zn", "Se", "Zn", "Se", "Zn", "Te", "Zn", "Te", "Zn", "Te", "Zn", "Te", "Zn", "Te", "Zn", "Te", "Zn", "Te", "Zn", "Se", "Zn", "Te", "Zn", "Se", "Zn", "Se", "Zn", "Te", "Zn", "Te", "Zn", "Te"], "positions_A": [[0.0, 0.0, 1.058], [0.0, 1.471, 3.175], [2.081, 2.942, 3.175], [2.081, 4.414, 1.058], [0.0, 0.0, 5.292], [0.0, 1.471, 7.409], [2.081, 2.942, 7.409], [2.081, 4.414, 5.292], [0.0, 5.885, 1.058], [0.0, 7.356, 3.175], [2.081, 8.828, 3.175], [2.081, 10.299, 1.058], [0.0, 5.885, 5.292], [0.0, 7.356, 7.409], [2.081, 8.828, 7.409], [2.081, 10.299, 5.292], [4.161, 0.0, 1.058], [4.161, 1.471, 3.175], [6.242, 2.942, 3.175], [6.242, 4.414, 1.058], [4.161, 0.0, 5.292], [4.161, 1.471, 7.409], [6.242, 2.942, 7.409], [6.242, 4.414, 5.292], [4.161, 5.885, 1.058], [4.161, 7.356, 3.175], [6.242, 8.828, 3.175], [6.242, 10.299, 1.058], [4.161, 5.885, 5.292], [4.161, 7.356, 7.409], [6.242, 8.828, 7.409], [6.242, 10.299, 5.292]]}, "structure_after_relaxing": {"cell_A": [[8.323, 0.0, 0.0], [0.0, 11.77, 0.0], [0.0, 0.0, 8.489]], "symbols": ["Zn", "Se", "Zn", "Se", "Zn", "Te", "Zn", "Te", "Zn", "Te", "Zn", "Te", "Zn", "Te", "Zn", "Te", "Zn", "Te", "Zn", "Se", "Zn", "Te", "Zn", "Se", "Zn", "Se", "Zn", "Te", "Zn", "Te", "Zn", "Te"], "positions_A": [[-0.014, 0.109, 1.171], [-0.016, 1.554, 3.17], [1.992, 2.967, 3.09], [2.09, 4.418, 1.1], [0.004, 0.122, 5.196], [-0.015, 1.539, 7.441], [2.085, 3.074, 7.532], [2.085, 4.406, 5.277], [-0.008, 5.724, 1.07], [-0.016, 7.269, 3.165], [2.178, 8.696, 3.18], [2.072, 10.287, 1.094], [-0.099, 5.808, 5.301], [-0.016, 7.26, 7.449], [2.073, 8.805, 7.43], [2.072, 10.279, 5.271], [4.171, 0.042, 1.059], [4.174, 1.546, 3.169], [6.326, 3.03, 3.181], [6.243, 4.392, 1.095], [4.153, 0.056, 5.302], [4.175, 1.549, 7.439], [6.237, 3.133, 7.431], [6.233, 4.396, 5.273], [4.184, 5.784, 1.155], [4.179, 7.252, 3.16], [6.143, 8.722, 3.173], [6.249, 10.292, 1.099], [4.254, 5.87, 5.204], [4.183, 7.264, 7.444], [6.256, 8.844, 7.44], [6.247, 10.294, 5.27]]}}, "second_layer": {"material": "In0.9375Ga0.0625P", "cell": "one special quasirandom structure of 32 atoms", "unstrained_a_by_Vegards_law_A": 5.857, "mean_strain_in_plane_percent": 0.48, "strain_along_growth_axis_percent": -0.32, "mean_tensile_stress_in_plane_GPa": 0.7, "mean_bond_lengths_A": {"Ga–P": 2.406, "In–P": 2.551}, "band_gap_eV": {"HSE06": 1.367, "HSE06 with spin–orbit coupling": 1.351}, "HSE06_valleys_above_conduction_edge_eV": {"Γ": [0.0], "L": [0.75, 0.75, 0.82, 0.82], "X": [0.97, 0.97, 0.97], "Δ": [1.02, 1.02, 1.03]}, "splitting_of_top_two_valence_bands_from_its_parents_under_this_strain_eV": 0.038, "small_cells_own_highest_level_above_the_valence_edge_eV": 0.002, "structure_before_relaxing": {"cell_A": [[8.323, 0.0, 0.0], [0.0, 11.77, 0.0], [0.0, 0.0, 8.259]], "symbols": ["In", "P", "In", "P", "In", "P", "In", "P", "In", "P", "In", "P", "In", "P", "In", "P", "In", "P", "In", "P", "In", "P", "In", "P", "In", "P", "In", "P", "In", "P", "Ga", "P"], "positions_A": [[0.0, 0.0, 1.032], [0.0, 1.471, 3.097], [2.081, 2.942, 3.097], [2.081, 4.414, 1.032], [0.0, 0.0, 5.162], [0.0, 1.471, 7.227], [2.081, 2.942, 7.227], [2.081, 4.414, 5.162], [0.0, 5.885, 1.032], [0.0, 7.356, 3.097], [2.081, 8.828, 3.097], [2.081, 10.299, 1.032], [0.0, 5.885, 5.162], [0.0, 7.356, 7.227], [2.081, 8.828, 7.227], [2.081, 10.299, 5.162], [4.161, 0.0, 1.032], [4.161, 1.471, 3.097], [6.242, 2.942, 3.097], [6.242, 4.414, 1.032], [4.161, 0.0, 5.162], [4.161, 1.471, 7.227], [6.242, 2.942, 7.227], [6.242, 4.414, 5.162], [4.161, 5.885, 1.032], [4.161, 7.356, 3.097], [6.242, 8.828, 3.097], [6.242, 10.299, 1.032], [4.161, 5.885, 5.162], [4.161, 7.356, 7.227], [6.242, 8.828, 7.227], [6.242, 10.299, 5.162]]}, "structure_after_relaxing": {"cell_A": [[8.323, 0.0, 0.0], [0.0, 11.77, 0.0], [0.0, 0.0, 8.256]], "symbols": ["In", "P", "In", "P", "In", "P", "In", "P", "In", "P", "In", "P", "In", "P", "In", "P", "In", "P", "In", "P", "In", "P", "In", "P", "In", "P", "In", "P", "In", "P", "Ga", "P"], "positions_A": [[-0.02, -0.034, 1.013], [-0.01, 1.445, 3.096], [2.081, 2.939, 3.096], [2.081, 4.448, 1.022], [-0.02, -0.034, 5.179], [0.0, 1.475, 7.224], [2.081, 2.946, 7.224], [2.081, 4.448, 5.17], [-0.019, 5.911, 1.011], [0.0, 7.362, 3.096], [2.081, 8.823, 3.096], [2.081, 10.301, 1.032], [-0.019, 5.911, 5.181], [-0.103, 7.451, 7.224], [2.081, 8.822, 7.224], [2.081, 10.301, 5.16], [4.182, -0.034, 1.013], [4.171, 1.445, 3.096], [6.242, 2.931, 3.096], [6.242, 4.417, 1.032], [4.182, -0.034, 5.179], [4.161, 1.475, 7.224], [6.242, 2.938, 7.224], [6.242, 4.417, 5.16], [4.18, 5.911, 1.011], [4.161, 7.362, 3.096], [6.242, 8.823, 3.096], [6.242, 10.212, 0.932], [4.18, 5.911, 5.181], [4.264, 7.451, 7.224], [6.242, 8.827, 7.224], [6.242, 10.212, 5.261]]}}, "superlattice_before_relaxing": {"cell_A": [[8.323, 0.0, 0.0], [0.0, 11.77, 0.0], [0.0, 0.0, 33.491]], "symbols": ["Zn", "Se", "Zn", "Se", "Zn", "Te", "Zn", "Te", "Zn", "Te", "Zn", "Te", "Zn", "Te", "Zn", "Te", "Zn", "Te", "Zn", "Se", "Zn", "Te", "Zn", "Se", "Zn", "Se", "Zn", "Te", "Zn", "Te", "Zn", "Te", "Zn", "Se", "Zn", "Se", "Zn", "Te", "Zn", "Te", "Zn", "Te", "Zn", "Te", "Zn", "Te", "Zn", "Te", "Zn", "Te", "Zn", "Se", "Zn", "Te", "Zn", "Se", "Zn", "Se", "Zn", "Te", "Zn", "Te", "Zn", "Te", "In", "P", "In", "P", "In", "P", "In", "P", "In", "P", "In", "P", "In", "P", "In", "P", "In", "P", "In", "P", "In", "P", "In", "P", "In", "P", "In", "P", "In", "P", "Ga", "P", "In", "P", "In", "P", "In", "P", "In", "P", "In", "P", "In", "P", "In", "P", "In", "P", "In", "P", "In", "P", "In", "P", "In", "P", "In", "P", "In", "P", "In", "P", "Ga", "P"], "positions_A": [[8.309, 0.109, 1.171], [8.307, 1.554, 3.17], [1.992, 2.967, 3.09], [2.09, 4.418, 1.1], [0.004, 0.122, 5.196], [8.308, 1.539, 7.441], [2.085, 3.074, 7.532], [2.085, 4.406, 5.277], [8.315, 5.724, 1.07], [8.306, 7.269, 3.165], [2.178, 8.696, 3.18], [2.072, 10.287, 1.094], [8.223, 5.808, 5.301], [8.306, 7.26, 7.449], [2.073, 8.805, 7.43], [2.072, 10.279, 5.271], [4.171, 0.042, 1.059], [4.174, 1.546, 3.169], [6.326, 3.03, 3.181], [6.243, 4.392, 1.095], [4.153, 0.056, 5.302], [4.175, 1.549, 7.439], [6.237, 3.133, 7.431], [6.233, 4.396, 5.273], [4.184, 5.784, 1.155], [4.179, 7.252, 3.16], [6.143, 8.722, 3.173], [6.249, 10.292, 1.099], [4.254, 5.87, 5.204], [4.183, 7.264, 7.444], [6.256, 8.844, 7.44], [6.247, 10.294, 5.27], [8.309, 0.109, 9.66], [8.307, 1.554, 11.659], [1.992, 2.967, 11.58], [2.09, 4.418, 9.589], [0.004, 0.122, 13.686], [8.308, 1.539, 15.93], [2.085, 3.074, 16.021], [2.085, 4.406, 13.767], [8.315, 5.724, 9.56], [8.306, 7.269, 11.654], [2.178, 8.696, 11.67], [2.072, 10.287, 9.584], [8.223, 5.808, 13.791], [8.306, 7.26, 15.939], [2.073, 8.805, 15.919], [2.072, 10.279, 13.76], [4.171, 0.042, 9.548], [4.174, 1.546, 11.658], [6.326, 3.03, 11.671], [6.243, 4.392, 9.585], [4.153, 0.056, 13.791], [4.175, 1.549, 15.928], [6.237, 3.133, 15.92], [6.233, 4.396, 13.763], [4.184, 5.784, 9.645], [4.179, 7.252, 11.65], [6.143, 8.722, 11.662], [6.249, 10.292, 9.589], [4.254, 5.87, 13.693], [4.183, 7.264, 15.933], [6.256, 8.844, 15.93], [6.247, 10.294, 13.76], [8.302, 11.736, 17.992], [8.313, 1.445, 20.075], [2.081, 2.939, 20.075], [2.081, 4.448, 18.001], [8.302, 11.736, 22.158], [0.0, 1.475, 24.203], [2.081, 2.946, 24.203], [2.081, 4.448, 22.149], [8.304, 5.911, 17.99], [0.0, 7.362, 20.075], [2.081, 8.823, 20.075], [2.081, 10.301, 18.011], [8.304, 5.911, 22.16], [8.22, 7.451, 24.203], [2.081, 8.822, 24.203], [2.081, 10.301, 22.139], [4.182, 11.736, 17.992], [4.171, 1.445, 20.075], [6.242, 2.931, 20.075], [6.242, 4.417, 18.011], [4.182, 11.736, 22.158], [4.161, 1.475, 24.203], [6.242, 2.938, 24.203], [6.242, 4.417, 22.139], [4.18, 5.911, 17.99], [4.161, 7.362, 20.075], [6.242, 8.823, 20.075], [6.242, 10.212, 17.911], [4.18, 5.911, 22.16], [4.264, 7.451, 24.203], [6.242, 8.827, 24.203], [6.242, 10.212, 22.239], [8.302, 11.736, 26.248], [8.313, 1.445, 28.331], [2.081, 2.939, 28.331], [2.081, 4.448, 26.257], [8.302, 11.736, 30.414], [0.0, 1.475, 32.459], [2.081, 2.946, 32.459], [2.081, 4.448, 30.406], [8.304, 5.911, 26.246], [0.0, 7.362, 28.331], [2.081, 8.823, 28.331], [2.081, 10.301, 26.267], [8.304, 5.911, 30.416], [8.22, 7.451, 32.459], [2.081, 8.822, 32.459], [2.081, 10.301, 30.395], [4.182, 11.736, 26.248], [4.171, 1.445, 28.331], [6.242, 2.931, 28.331], [6.242, 4.417, 26.268], [4.182, 11.736, 30.414], [4.161, 1.475, 32.459], [6.242, 2.938, 32.459], [6.242, 4.417, 30.395], [4.18, 5.911, 26.246], [4.161, 7.362, 28.331], [6.242, 8.823, 28.331], [6.242, 10.212, 26.167], [4.18, 5.911, 30.416], [4.264, 7.451, 32.459], [6.242, 8.827, 32.459], [6.242, 10.212, 30.496]]}, "superlattice_after_relaxing": {"cell_A": [[8.323, 0.0, 0.0], [0.0, 11.77, 0.0], [0.0, 0.0, 33.491]], "symbols": ["Zn", "Se", "Zn", "Se", "Zn", "Te", "Zn", "Te", "Zn", "Te", "Zn", "Te", "Zn", "Te", "Zn", "Te", "Zn", "Te", "Zn", "Se", "Zn", "Te", "Zn", "Se", "Zn", "Se", "Zn", "Te", "Zn", "Te", "Zn", "Te", "Zn", "Se", "Zn", "Se", "Zn", "Te", "Zn", "Te", "Zn", "Te", "Zn", "Te", "Zn", "Te", "Zn", "Te", "Zn", "Te", "Zn", "Se", "Zn", "Te", "Zn", "Se", "Zn", "Se", "Zn", "Te", "Zn", "Te", "Zn", "Te", "In", "P", "In", "P", "In", "P", "In", "P", "In", "P", "In", "P", "In", "P", "In", "P", "In", "P", "In", "P", "In", "P", "In", "P", "In", "P", "In", "P", "In", "P", "Ga", "P", "In", "P", "In", "P", "In", "P", "In", "P", "In", "P", "In", "P", "In", "P", "In", "P", "In", "P", "In", "P", "In", "P", "In", "P", "In", "P", "In", "P", "In", "P", "Ga", "P"], "positions_A": [[8.294, 0.18, 1.057], [8.302, 1.592, 3.108], [1.994, 3.019, 3.027], [2.078, 4.54, 1.058], [0.011, 0.172, 5.136], [8.312, 1.572, 7.393], [2.094, 3.094, 7.496], [2.089, 4.425, 5.235], [8.288, 5.909, 0.879], [8.312, 7.299, 3.111], [2.184, 8.72, 3.208], [2.078, 10.359, 1.164], [8.233, 5.836, 5.248], [8.315, 7.3, 7.398], [2.077, 8.852, 7.419], [2.078, 10.333, 5.266], [4.187, 0.114, 0.907], [4.183, 1.578, 3.082], [6.327, 3.082, 3.186], [6.244, 4.49, 1.134], [4.158, 0.114, 5.241], [4.189, 1.58, 7.4], [6.248, 3.169, 7.415], [6.237, 4.435, 5.265], [4.197, 5.964, 0.999], [4.182, 7.285, 3.128], [6.148, 8.754, 3.131], [6.244, 10.271, 0.999], [4.251, 5.893, 5.162], [4.183, 7.306, 7.393], [6.261, 8.879, 7.386], [6.251, 10.344, 5.214], [8.308, 0.137, 9.603], [8.306, 1.605, 11.584], [1.995, 3.018, 11.548], [2.089, 4.458, 9.545], [0.002, 0.134, 13.561], [8.304, 1.552, 15.79], [2.076, 3.1, 16.046], [2.086, 4.425, 13.761], [8.315, 5.774, 9.517], [8.315, 7.294, 11.63], [2.181, 8.732, 11.661], [2.077, 10.324, 9.573], [8.229, 5.84, 13.778], [8.307, 7.406, 15.877], [2.084, 8.975, 16.016], [2.073, 10.316, 13.741], [4.184, 0.066, 9.509], [4.179, 1.59, 11.614], [6.326, 3.082, 11.628], [6.242, 4.445, 9.548], [4.163, 0.072, 13.725], [4.18, 1.562, 15.868], [6.246, 3.187, 15.911], [6.237, 4.429, 13.728], [4.179, 5.833, 9.591], [4.178, 7.285, 11.601], [6.15, 8.748, 11.658], [6.256, 10.308, 9.561], [4.252, 5.892, 13.629], [4.184, 7.405, 15.801], [6.247, 9.013, 16.074], [6.253, 10.314, 13.761], [8.323, 11.676, 18.109], [8.318, 1.427, 20.139], [2.081, 2.907, 20.119], [2.079, 4.335, 18.009], [8.299, 11.694, 22.211], [-0.004, 1.44, 24.253], [2.077, 2.911, 24.235], [2.078, 4.421, 22.189], [8.32, 5.762, 18.157], [0.001, 7.331, 20.134], [2.078, 8.796, 20.055], [2.081, 10.24, 17.962], [8.298, 5.875, 22.214], [8.216, 7.409, 24.252], [2.077, 8.78, 24.22], [2.078, 10.254, 22.148], [4.16, 11.669, 18.148], [4.163, 1.428, 20.162], [6.239, 2.897, 20.039], [6.242, 4.343, 17.938], [4.18, 11.69, 22.221], [4.158, 1.443, 24.251], [6.239, 2.908, 24.213], [6.239, 4.376, 22.131], [4.163, 5.77, 18.114], [4.158, 7.329, 20.109], [6.241, 8.788, 20.128], [6.242, 10.244, 18.038], [4.181, 5.878, 22.203], [4.262, 7.407, 24.253], [6.24, 8.784, 24.249], [6.24, 10.167, 22.295], [8.299, 11.702, 26.306], [8.308, 1.387, 28.41], [2.077, 2.88, 28.362], [2.077, 4.401, 26.298], [8.299, 11.708, 30.534], [-0.002, 1.449, 32.601], [2.076, 2.891, 32.44], [2.077, 4.41, 30.417], [8.301, 5.865, 26.289], [-0.002, 7.329, 28.36], [2.077, 8.796, 28.352], [2.077, 10.264, 26.284], [8.301, 5.862, 30.43], [8.217, 7.32, 32.506], [2.074, 8.667, 32.402], [2.076, 10.261, 30.434], [4.178, 11.699, 26.29], [4.168, 1.389, 28.38], [6.237, 2.876, 28.365], [6.238, 4.37, 26.3], [4.177, 11.704, 30.486], [4.157, 1.456, 32.524], [6.24, 2.884, 32.469], [6.239, 4.378, 30.423], [4.176, 5.868, 26.302], [4.157, 7.325, 28.388], [6.238, 8.788, 28.343], [6.239, 10.18, 26.196], [4.175, 5.864, 30.476], [4.261, 7.325, 32.568], [6.241, 8.657, 32.349], [6.238, 10.168, 30.507]]}, "run_times": ["r²SCAN+rVV10 relaxation of a strained layer in VASP, 2 runs (32 atoms): 1,581 to 2,437 s each on 16 vCPUs (AMD EPYC).", "r²SCAN and HSE06 levels of a strained layer in VASP, 2 runs (32 atoms): 1,643 to 2,361 s each on 16 vCPUs (AMD EPYC, Intel Xeon).", "r²SCAN levels of a strained layer, without and with spin–orbit coupling, in VASP, 2 runs (32 atoms): 524 to 634 s each on 16 vCPUs (AMD EPYC).", "r²SCAN relaxation of the superlattice in VASP, 2 runs (128 atoms): 4,931 to 5,701 s each on 60 vCPUs (AMD EPYC)."]}